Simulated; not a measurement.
{"formula": "C14H15N3O3", "space_group": "P-1", "property": "refractive index and optical absorption", "method": {"name": "r²SCAN+rVV10 by independent particles, moved to HSE06's gap, without excitons, local fields, phonons or spin–orbit coupling", "program": "dft", "known_error": "In our tests on three crystals of molecules or rare-gas atoms the refractive index was 6 to 9% too high, partly because their relaxed cells are denser than the measured ones."}, "notes": ["Local fields, which are strong in a molecule or a molecular ion, would lower the index most along its bonds, and can halve the birefringence, though they hardly changed a carbonate's.", "The onsets rest on HSE06's gap, which is too narrow in such crystals, and leave out excitons, which lower a real edge and so take back much of that error, or reverse it. In our two tests, that gap lay 0.3 and 0.4 eV above the measured edge of absorption.", "Coordinates of k are in the reciprocal axes of the conventional cell.", "The remaining notes are on the crystal's structure and ground state.", "In a crystal of molecules, the gap in r²SCAN+rVV10 was typically 35 to 45% narrower than by G₀W₀ in our tests."], "structure": {"cell": {"a": 8.645, "b": 8.735, "c": 8.847, "alpha": 80.19, "beta": 84.98, "gamma": 67.22}, "sites": [["C", "2i", 0.0501, 0.0935, 0.1988], ["C", "2i", 0.1123, 0.1144, 0.3293], ["C", "2i", 0.1385, 0.099, 0.0596], ["C", "2i", 0.1672, 0.5716, 0.0989], ["C", "2i", 0.1698, 0.6041, 0.3494], ["C", "2i", 0.2549, 0.1194, 0.6172], ["C", "2i", 0.2595, 0.1471, 0.3244], ["C", "2i", 0.2837, 0.1315, 0.0506], ["C", "2i", 0.3022, 0.6203, 0.0605], ["C", "2i", 0.3061, 0.6542, 0.3227], ["C", "2i", 0.3197, 0.172, 0.4636], ["C", "2i", 0.3432, 0.1607, 0.1802], ["C", "2i", 0.3634, 0.7026, 0.454], ["C", "2i", 0.3729, 0.6628, 0.1735], ["H", "2i", 0.0675, 0.9245, 0.7947], ["H", "2i", 0.0428, 0.1104, 0.4369], ["H", "2i", 0.1059, 0.4579, 0.7464], ["H", "2i", 0.0924, 0.0807, 0.9568], ["H", "2i", 0.1371, 0.2149, 0.6496], ["H", "2i", 0.1107, 0.5379, 0.0117], ["H", "2i", 0.1146, 0.5974, 0.4641], ["H", "2i", 0.2168, 0.5654, 0.6984], ["H", "2i", 0.2345, 0.004, 0.6161], ["H", "2i", 0.3454, 0.0954, 0.7051], ["H", "2i", 0.3521, 0.1391, 0.943], ["H", "2i", 0.3497, 0.6267, 0.9433], ["H", "2i", 0.4028, 0.3204, 0.6515], ["H", "2i", 0.4766, 0.7034, 0.1431], ["H", "2i", 0.4956, 0.2281, 0.2645], ["O", "2i", 0.2206, 0.4558, 0.7489], ["O", "2i", 0.2795, 0.7244, 0.5748], ["O", "2i", 0.4795, 0.2003, 0.1626], ["N", "2i", 0.1006, 0.5642, 0.241], ["N", "2i", 0.4338, 0.2364, 0.443], ["N", "2i", 0.4902, 0.2722, 0.5669]], "relaxed_in": "r²SCAN+rVV10", "starting_structure": "a measured one from the Crystallography Open Database"}, "values": {"refractive_index_at_long_wavelengths": 1.86, "electronic_permittivity": 3.45, "refractive_index_at_589_nm": 1.95, "refractive_index_at_589_nm_by_polarisation": {"at 40° from b": 1.54, "at 36° from c": 1.95, "at 35° from a": 2.28}, "birefringence_at_long_wavelengths": 0.598, "birefringence_at_589_nm": 0.745, "abbe_number": 11, "onset_of_direct_absorption_at_1_per_μm_eV": 3.28, "onset_above_band_gap_eV": 0.17, "onset_of_direct_absorption_at_10_per_μm_eV": 3.37, "direct_absorption_at_589_nm_per_μm": 0, "efficiency_of_an_ideal_solar_cell_0.5_μm_thick_by_direct_absorption_percent": 2.4}, "ground_state": {"method": "r²SCAN+rVV10", "program": "dft", "energy_above_hull_meV_per_atom": 205, "magnetic_order": "none"}, "notes_on_the_results": {"notes": ["Every transition is moved up by 0.73 eV, which makes the least direct gap 3.12 eV, as in HSE06. That is also its band gap.", "The transition across r²SCAN+rVV10's least direct gap, at the zone-boundary point k = (0.5, 0, 0), is forbidden or nearly so: its Kane energy 2|p|²/m is under 0.01 eV. The first transition at that point whose mean Kane energy is 1 eV or more lies 0.19 eV higher.", "Some polarisation reaches 1 per μm at 3.27 eV, and at 4.00 eV all of them do, a spread of 0.73 eV. The first polarisation lies at 42° from c and the last at 40° from b, 85° apart.", "Up to 10 eV, the mean ε₂, smoothed by 0.1 eV, has 5 peaks, of which the lowest in energy and the most prominent are 3.1 at 3.5 eV, 3.3 at 4.0 eV, 3.5 at 6.0 eV and 2.2 at 6.5 eV.", "Sunlight (AM1.5G) offers 1.3 mA/cm² above the band gap of 3.12 eV, of which a film 500 nm thick on a mirror, with no reflection at its front, absorbs 0.9. With only the radiative loss of a perfect absorber with that gap, a film's efficiency would be 2.4%.", "The remaining notes are on the crystal's structure and ground state.", "Its volume ends 9% smaller than in the measured structure from which it began. The calculation leaves out thermal and zero-point expansion."]}, "run_times": {"this_property": ["HSE06 single point with band energies (70 atoms, 18 k-points, bands at 6 k-points): 36 s on 32 vCPUs (Intel Xeon).", "r²SCAN+rVV10 single point with independent-particle optics (70 atoms, 36 k-points, 260 bands, k·p interpolation between the k-points): 89 s on 16 vCPUs (Intel Xeon).", "r²SCAN+rVV10 single point with independent-particle optics (70 atoms, 36 k-points, 1 k-point for the optics, 88 empty bands): 67 s on 16 vCPUs (Intel Xeon).", "Together these used 61 vCPU-minutes."]}}